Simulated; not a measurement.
{"formula": "Ti4AuC2S", "space_group": "P-6m2", "property": "magnetic ground state among collinear orders", "method": {"name": "r²SCAN", "program": "dft", "known_error": "On metals with no moment on V to Ni or in an f shell in our tests, it told rightly whether a magnet has a net moment or is an antiferromagnet in 4 of 7, gave moments to 7 of 18 that have no magnetic order, and made weak magnets' moments several times too large. Its competing phases and elements may have used any of our builds. Put on one zero, their energies agreed within 0.13 meV per atom in nine of ten, but about one magnetic run in fifty ended in another state."}, "notes": ["The moments are spins alone, and a site's is that within a sphere whose radius is about 0.4 of its atom's shortest bond.", "A label such as Ti2 counts that element's sites, in the structure's order.", "The values with spin–orbit coupling rest on a further run, with no atom moved and the spins started along c. All the others leave it out."], "caution": "Some of these results are doubtful; see the notes after them.", "values": {"magnetic_order": "ferromagnetic", "kind_of_order_is_decided_in_this_method": false, "net_moment_μB_per_formula_unit": 0.41, "magnetisation_T": 0.045, "site_moments_μB": {"Ti2": 0.08}, "spin_polarisation_at_fermi_level_percent": -28, "with_spin_orbit": {"net_spin_moment_μB_per_formula_unit": 0.31}, "without_it_on_the_same_k_points": {"net_spin_moment_μB_per_formula_unit": 0.36}, "list_of_orders": [{"order": "parallel spins", "energy_meV_per_magnetic_atom": 0}, {"order": "no moments", "energy_meV_per_magnetic_atom": 2.7}]}, "structure": {"cell": {"a": 3.136, "c": 12.384}, "sites": [["Ti", "2g", 0, 0, 0.3626], ["Ti", "2h", "1/3", "2/3", 0.1787], ["Au", "1a", 0, 0, 0], ["C", "2i", "2/3", "1/3", 0.2687], ["S", "1d", "1/3", "2/3", 0.5]], "relaxed_in": "r²SCAN", "starting_structure": "a calculated one from the Open Quantum Materials Database"}, "ground_state": {"method": "r²SCAN", "program": "dft", "energy_above_hull_meV_per_atom": 24}, "notes_on_the_results": {"notes": ["By their coarse meshes of k-points, the list's energies can be several meV off.", "The polarisation is averaged over about 0.1 eV, and is negative since it favours the minority spin.", "The magnetic order is undecided, since the lowest states are too close to rank with confidence. One of them has no moments, and the values are for another. DFT often gives a metal weak moments that the real one lacks, so this one's may not be real.", "No state is clearly lower than this one, of those found from six collinear starts. The list's distances and energies, per magnetic atom, are from rougher runs with fewer k-points, on the structure relaxed from parallel spins. With the two compared states relaxed and with the full k-points, the best other state lies 2.5 meV per magnetic atom higher. One rougher run, whose opposed spins are slight within the atomic spheres, ended 0.5 meV per magnetic atom below parallel spins, and isn't counted among the other states. The atoms that count as magnetic here are half of the Ti."]}}